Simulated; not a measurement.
{"formula": "Y2Zr3Zn2", "space_group": "R3m", "property": "orbital make-up of the electronic states", "method": {"name": "r²SCAN, with Löwdin's projections of the states", "program": "our DFT code", "known_error": "In our tests on 61 crystals, our DFT code and VASP agreed within 0.05 eV on a centre and 1 point on a share nine times in ten, but another choice of orbitals often changes a share by 10 to 60% of itself, and typically moves a centre by 0.1 eV, or by 0.3 for an early metal's d and 0.7 for a metal's p."}, "notes": ["Our DFT code projects the states on free atoms' orbitals, made orthogonal by Löwdin's method, and our own script averages over energy, so counts and shares are approximate.", "A shell's centre is the mean energy of the middle 80% of its filled states, over all its element's atoms, and its marks are the means around their 10% and 90% points. Its count includes its share of the bonds, so a formally empty shell has one too.", "In our tests against measurement (in arXiv:1505.05245 and arXiv:2007.11150), r²SCAN put the d states of Zn and Cd 1.6 to 3.2 eV too high.", "Energies are from the Fermi level, and states are counted down to −17 eV. A shell may have gaps between its marks, so its centre is a mean and needn't be a level. Weight in a distant band can pull a mark far out, and the centre too.", "Densities of states are of both spins, and are converged to about 5%, except beside narrow peaks and in dips. Those at the Fermi level are averaged over about 0.1 eV, so beside a steep edge they take in its tail.", "The rest of the states lies in shells that aren't named, such as most elements' outer s, or in no orbital, as between the atoms. Most metals' empty p shells aren't projected on, so their neighbours' counts and shares take in part of that weight.", "The d shell of Y is wide enough to take in part of the neighbours' states, so its weight in the filled states and at the Fermi level can be too high."], "values": {"filled_shells": {"Y 4d": {"electrons_per_atom": 2.4, "centre_eV": -1.63, "lower_mark_eV": -4.2, "upper_mark_eV": -0.4}, "Zr 4d": {"electrons_per_atom": 3.2, "centre_eV": -1.45, "lower_mark_eV": -2.9, "upper_mark_eV": -0.4}, "Zn 3d": {"electrons_per_atom": 9.9, "centre_eV": -7.23, "lower_mark_eV": -7.3, "upper_mark_eV": -7.1}}, "states_at_the_fermi_level_per_eV_per_atom": 0.31, "mean_states_per_eV_per_atom_in_ranges_from_the_fermi_level": {"−1.5 to 0 eV": 0.91, "−0.3 to 0 eV": 0.56, "0 to 0.3 eV": 0.69, "0 to 1.5 eV": 1.01}, "shares_at_the_fermi_level_percent": {"Zr 4d": 48, "Y 4d": 35, "Zn 3d": 1, "the rest": 16}, "states_at_the_fermi_level_per_eV_per_atom_of_its_element": {"Y 4d": 0.38, "Zr 4d": 0.35, "Zn 3d": 0.007}}, "structure": {"cell": {"a": 4.982, "c": 22.344}, "sites": [["Y", "3a", 0, 0, 0], ["Y", "3a", 0, 0, 0.4324], ["Zr", "3a", 0, 0, 0.1753], ["Zr", "3a", 0, 0, 0.5791], ["Zr", "3a", 0, 0, 0.8448], ["Zn", "3a", 0, 0, 0.2993], ["Zn", "3a", 0, 0, 0.7108]], "relaxed_in": "r²SCAN", "starting_structure": "a calculated one from the Open Quantum Materials Database"}, "ground_state": {"method": "r²SCAN", "program": "our DFT code", "energy_above_hull_meV_per_atom": 50, "magnetic_order": "none"}, "notes_on_the_results": {"notes": ["Within 1.5 eV of the Fermi level the density of states, per eV and atom and averaged over about 0.1 eV, is highest (1.64) at +1.25 eV. Within 1.5 eV of the Fermi level it is lowest (0.31) at the Fermi level."]}, "run_times": {"this_property": ["Our DFT code, r²SCAN single point with density of states (7 atoms, 9×9×9 k-mesh, 16×16×16 k-mesh for the density of states): 47 s on 16 vCPUs (AMD EPYC)."]}}